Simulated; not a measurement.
{"formula": "Rh2CuZn8", "space_group": "Immm", "property": "orbital make-up of the electronic states", "method": {"name": "r²SCAN, with Löwdin's projections of the states", "program": "our DFT code", "known_error": "In our tests on 61 crystals, our DFT code and VASP agreed within 0.05 eV on a centre and 1 point on a share nine times in ten, but another choice of orbitals often changes a share by 10 to 60% of itself, and typically moves a centre by 0.1 eV, or by 0.3 for an early metal's d and 0.7 for a metal's p."}, "notes": ["Our DFT code projects the states on free atoms' orbitals, made orthogonal by Löwdin's method, and our own script averages over energy, so counts and shares are approximate.", "A shell's centre is the mean energy of the middle 80% of its filled states, over all its element's atoms, and its marks are the means around their 10% and 90% points. Its count includes its share of the bonds, so a formally empty shell has one too.", "In our tests against measurement (in arXiv:1505.05245 and arXiv:2007.11150), r²SCAN put the d states of Zn and Cd 1.6 to 3.2 eV too high.", "Energies are from the Fermi level, and states are counted down to −12 eV, or −17 for Zn 3d. A shell may have gaps between its marks, so its centre is a mean and needn't be a level. Weight in a distant band can pull a mark far out, and the centre too.", "Densities of states are of both spins, and are converged to about 5%, except beside narrow peaks and in dips. Those at the Fermi level are averaged over about 0.1 eV, so beside a steep edge they take in its tail."], "caution": "Some of these results are doubtful; see the notes after them.", "structure": {"cell": {"a": 4.134, "b": 5.918, "c": 12.427}, "sites": [["Rh", "4i", 0, 0, 0.3057], ["Cu", "2a", 0, 0, 0], ["Zn", "4h", 0, 0.2139, 0.5], ["Zn", "4j", 0.5, 0, 0.1666], ["Zn", "8l", 0, 0.2787, 0.1406]], "relaxed_in": "r²SCAN", "starting_structure": "a calculated one from the Alexandria database"}, "values": {"filled_shells": {"Rh 4d": {"electrons_per_atom": 8.9, "centre_eV": -2.45, "lower_mark_eV": -5.0, "upper_mark_eV": -1.1}, "Cu 3d": {"electrons_per_atom": 9.8, "centre_eV": -3.52, "lower_mark_eV": -4.6, "upper_mark_eV": -2.7}, "Zn 3d": {"electrons_per_atom": 10.0, "centre_eV": -7.59, "lower_mark_eV": -8.2, "upper_mark_eV": -7.0}}, "states_at_the_fermi_level_per_eV_per_atom": 0.31, "mean_states_per_eV_per_atom_in_ranges_from_the_fermi_level": {"−1.5 to 0 eV": 0.4, "−0.3 to 0 eV": 0.32, "0 to 0.3 eV": 0.31, "0 to 1.5 eV": 0.26}, "shares_at_the_fermi_level_percent": {"Rh 4d": 27, "Zn 3d": 2, "Cu 3d": 2, "the rest": 69}, "states_at_the_fermi_level_per_eV_per_atom_of_its_element": {"Rh 4d": 0.46, "Cu 3d": 0.063, "Zn 3d": 0.009}}, "ground_state": {"method": "r²SCAN", "program": "our DFT code", "energy_above_hull_meV_per_atom": 86, "magnetic_order": "none"}, "notes_on_the_results": {"notes": ["Within 1.5 eV of the Fermi level the density of states, per eV and atom and averaged over about 0.1 eV, is highest (0.60) at the lower end of that range. Within 1.5 eV of the Fermi level it is lowest (0.18) at the upper end of that range.", "The rest of the states lies in shells that aren't named, such as most elements' outer s, or in no orbital, as between the atoms. At the Fermi level it is so large that the named shells are a poor description. Most metals' empty p shells aren't projected on, so their neighbours' counts and shares take in part of that weight."]}, "run_times": {"this_property": ["Our DFT code, r²SCAN single point with density of states (11 atoms, 9×9×9 k-mesh, 17×17×17 k-mesh for the density of states): 39 s on 16 vCPUs (AMD EPYC)."]}}